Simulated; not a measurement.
{"formula": "CeInTe2", "space_group": "R-3m", "property": "band gap", "method": {"name": "HSE06, without phonons or spin–orbit coupling", "program": "dft", "known_error": "We have no test on such magnets, and in our tests on 44 magnetic insulators of 3d metals HSE06 missed the measured gap by 0.7 eV on average."}, "notes": ["Whether the gap is direct is judged in the zone of the magnetic cell, which is twice as large as the crystal's primitive cell and folds its bands.", "Spin–orbit coupling, which is left out, splits a partly filled f shell, and may change this gap markedly.", "The remaining notes are on the crystal's structure and ground state.", "r²SCAN leaves the 4f electron of trivalent Ce at the Fermi level, which can make an insulator a metal. A partly filled 4f shell has several states in r²SCAN, and a calculation can end in one that is up to 0.1 eV per atom above the lowest.", "r²SCAN+rVV10 can choose the wrong magnetic order, or give one to a crystal that really has none."], "values": {"band_gap_eV": 0.61, "gap_type": "direct", "least_direct_gap_eV": 0.61, "band_gap_with_spin_orbit_eV": null}, "structure": {"cell": {"a": 4.544, "c": 24.043}, "sites": [["Ce", "3a", 0, 0, 0], ["In", "3b", 0, 0, 0.5], ["Te", "6c", 0, 0, 0.257]], "relaxed_in": "r²SCAN+rVV10", "starting_structure": "a calculated one from the Alexandria database"}, "ground_state": {"method": "r²SCAN+rVV10", "program": "dft", "energy_above_hull_meV_per_atom": 57, "band_gap_eV": 0.53, "band_gap_with_spin_orbit_eV": 0.47, "magnetic_order": "antiferromagnetic"}, "notes_on_the_results": {"notes": ["HSE06 with spin–orbit coupling isn't set up here for magnets. The change that the coupling makes in r²SCAN+rVV10 would leave a gap of 0.56 eV, but what it does to this partly filled shell there needn't hold in HSE06."]}, "run_times": {"this_property": ["HSE06 single point with band energies, 2 runs (8 atoms, 30 k-points, bands at 7 k-points, spin-polarised): 4.9 to 8.0 min each on 16 vCPUs (Intel Xeon).", "PBEsol+U single point, 2 runs (8 atoms, 12 k-points, spin-polarised): 14 to 25 s each on 4 vCPUs (Intel Xeon).", "PBEsol+U search for the lowest filling of the orbitals (8 atoms, 12 k-points, spin-polarised, light settings): 39 s on 4 vCPUs (Intel Xeon).", "Together these used 3.5 vCPU-hours."]}}